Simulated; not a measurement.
{"formula": "LaCuSe2", "space_group": "P2_1/c", "property": "point defect", "of": {"defect": "Ce on La's site"}, "method": {"name": "r²SCAN supercell at one k-point, searched from several starting structures in PBEsol, corrected for its size, and set against HSE06's band edges", "program": "VASP 6.6.1, with our DFT code for the band edges and the permittivity, and pydefect 0.10.1 for the correction", "known_error": "Levels of a 4f shell weren't checked against measurement, but in r²SCAN Eu's lay 1.1 and 2.9 eV nearer the valence band, in two crystals, than an empirical model of spectra puts them; formation energies were 0.5 eV off for Schottky and Frenkel pairs, nearly all in halides, and a like calculation of neutral oxygen vacancies was 0.8 eV off."}, "notes": ["Charges from +1 to −1 were calculated, in a supercell of 48 atoms whose images lie 10.2 Å apart. There, at one mean-value k-point, away from Γ, VASP relaxed eleven defect structures with PBEsol, and then, with r²SCAN, the best at each charge that the defect held. A relaxation stops, often at its first step in the second functional, once it is predicted to gain under 4 meV more in the first or 8 meV in the second, and that gain is counted. One that runs out of steps may have up to 50 meV left. The size correction (after Kumagai and Oba) uses a static permittivity of 17 to 21 by axis.", "Only the nearest neighbours are listed, so longer bonds may be left out.", "The remaining notes are on the crystal's structure and ground state.", "r²SCAN puts Cu's and Ag's filled d levels too high, so such a compound's gap is typically 0.6 to 1.1 eV too narrow, and can close."], "caution": "Some of these results are doubtful; see the notes after them.", "values": {"stable_charges": null, "transition_levels": null, "formation_energy_with_fermi_level_at_valence_band_top_eV": null, "formation_energy_with_fermi_level_in_mid_gap_eV": null}, "structure": {"cell": {"a": 6.853, "b": 7.596, "c": 7.24, "beta": 97.26}, "sites": [["La", "4e", 0.191, 0.0503, 0.2999], ["Cu", "4e", 0.4314, 0.6571, 0.452], ["Se", "4e", 0.0901, 0.7249, 0.4985], ["Se", "4e", 0.4088, 0.1144, 0.7229]], "relaxed_in": "r²SCAN", "starting_structure": "a measured one from the Crystallography Open Database"}, "ground_state": {"method": "r²SCAN", "program": "our DFT code", "energy_above_hull_meV_per_atom": 0, "magnetic_order": "none"}, "notes_on_the_results": {"notes": ["The band edges are HSE06's, by our DFT code, 1.7 eV apart. Aligned by the mean electrostatic potential, HSE06's valence-band top lies 0.42 eV below r²SCAN's, and its conduction-band bottom 0.09 eV above r²SCAN's, whose gap is 1.21 eV with the supercell's settings. Unless it is said below, a deep level stays put while those edges move, so its depth changes by that edge's shift.", "The defect's levels aren't settled, since at a charge of 0 and −1 a run didn't finish or didn't settle.", "The study goes on without counting those runs of the defect, so none of the numbers below is settled. That leaves no calculated state at a charge of −1, though one there may be stable. It may lie far lower, so any formation energy below may be far too high, and any charge beyond those that were calculated is a guess. As the Fermi level rises through the gap, the defect's charge goes from +1 to 0. (+1/0) lies 0.34 eV above the valence-band top and 1.39 eV below the conduction-band bottom. A missing state could only deepen the donor level.", "At a charge of +1, it has 7 Se at 2.91 to 3.25 Å and 3 Cu at 3.42 to 3.54 Å, where La had 7 Se at 2.98 to 3.27 Å and 3 Cu at 3.45 to 3.55 Å. At a charge of 0, with one unpaired electron and 96% of the atoms' spin on one Ce, it has 7 Se at 2.96 to 3.29 Å and 3 Cu at 3.43 to 3.55 Å, where La had 7 Se at 2.98 to 3.27 Å and 3 Cu at 3.45 to 3.55 Å.", "Formation energy, not settled: 0.02 eV with the Fermi level in mid-gap (−0.31 eV at the valence-band top and 0.02 eV at the conduction-band bottom), under the conditions of growth that favour the defect most, with chemical potentials, counted from the elements at 0 K, of −5.17 eV for Ce and −5.42 eV for La, in equilibrium with solid CeCuSe₂ from the Materials Project. Where the energy is below zero, the defect would form until it had moved the Fermi level.", "At a charge of +1 the defect can capture an electron from the conduction-band bottom, which frees 1.39 eV. Its luminescence isn't settled, since its levels aren't, so these numbers are only for information. The atoms then move, by 1.6 amu^½ Å in mass-weighted distance, and give 0.17 eV to phonons, so the emission peaks at 1.21 eV. Of that relaxation, 0.08 eV is the correction for the cell's size, mostly for the ions' polarisation beyond it. The motion and its forces are only those within the cell. By the forces that set off that motion, the phonons' mean energy is 20 meV, and so the Huang–Rhys factor is 8.5. That makes the band 0.14 eV wide at half its height in the cold, and 0.23 eV at 300 K. The two states' parabolas cross 2.1 eV up, which is the classical barrier to capture without light. Any error in HSE06's gap passes into these energies.", "At a charge of 0 and −1 at least one starting structure didn't settle, or rearranged the whole cell, and is left out. Where Ce has a partly filled d or f shell, its levels are less sure, since r²SCAN misplaces such a shell. Spin–orbit coupling is left out, though it is strong in the f shell of Ce. Much of the conduction-band bottom lies on La, whose 4f levels r²SCAN misplaces, so the defect's levels are less sure than usual. At a charge of −1 the extra electrons spread widely from each of the search's usual starting structures that settled in PBEsol, whose conduction band lies too low. So four distorted starting structures were relaxed again at a k-point where that band lies 0.21 eV higher. None gave a settled structure with those electrons localised in the gap. A DX centre isn't ruled out."]}, "run_times": {"this_property": ["Our DFT code, r²SCAN single point (16 atoms, 36 k-points): 19 s on 4 vCPUs (AMD EPYC).", "Our DFT code, HSE06 single point with band energies (16 atoms, 40 k-points, bands at 1 k-point): 4.7 min on 16 vCPUs (AMD EPYC).", "Our DFT code, r²SCAN single point with band energies (16 atoms, 60 k-points, bands at 4 k-points): 26 s on 4 vCPUs (AMD EPYC).", "Our DFT code, r²SCAN DFPT Γ-point phonons, permittivity and Born charges with their ground state (16 atoms, 60 k-points, further k-points of its own for the field's response): 4.2 min on 16 vCPUs (AMD EPYC).", "pydefect, finite-size charge corrections, 11 runs: 2 s each on 4 vCPUs, summing to 22 s.", "Its runs, timed or not, include those on the perfect crystal, and any on an element, but not those behind its hull of competing phases."]}}